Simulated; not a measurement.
{"material": "amorphous SiO₂/largely crystalline HfO₂ with an oxide layer of 50% Gd and 50% Sm", "family": "dipole layers between amorphous silica and largely crystalline hafnia", "design": {"dopant": "Sm", "codopant": "Gd", "share": 50}, "added_cations_1e14_per_cm2": {"Gd": 3.63, "Sm": 3.63}, "method": "Learned potentials made this structure. NEP89 quenched the two films, and PET-MAD relaxed them, and then, with every mass set to 25 u, melted the middle of the stack at 5000 K, held it at 3200 K for 4.5 ps, cooled it to 1400 K in 9 ps and then to 100 K, and relaxed it. r²SCAN in VASP at 420 eV (PAW, Γ point, dipole correction) then relaxed it for up to 12 steps, towards 0.12 eV/Å. Atoms tagged 0 stayed where the potentials put them, and those tagged 2 moved as one body. A threshold shift is the vacuum step of a blank, which is the same stack with a layer of HfO₂, less this stack's. The learned potential is poor for open 4f shells, so it melted Y in place of Gd, and only the DFT relaxation tells the two apart. There Gd is trivalent, with its 4f electrons held in the core, so their levels are left out of the gap. The learned potential is poor for open 4f shells, so it melted Y in place of Sm, and only the DFT relaxation tells the two apart. There Sm is trivalent, with its 4f electrons held in the core, so their levels are left out of the gap. Our DFT code has no PAW file of Eu, Gd or Yb with 4f in the core, so VASP calculated these cells. The undoped ones are our DFT code's.", "check_against_measurements": "This method missed its check: for six elements, differences between mean shifts were 0.32 V off, where 0.25 was allowed and predicting no change gives 0.44. That supports a large change's direction, and not its size. The other quantities are unchecked. Measured with Gd alone, in other stacks: about −0.35 V from a cap of unknown dose, though +0.11 V without the gate's silicon overlayer (Caraveo-Frescas et al., Applied Physics Letters, 2012). No measured shift was compared for Sm.", "limits": "There is no silicon channel, gate metal or fixed charge, and the layer was put at the interface by hand. The potentials have no explicit long-range electrostatics. PET-MAD's energies favour large dipoles more than r²SCAN's do, so it probably exaggerates differences between layers. The slab's free faces can set its gap. The melt's height is fixed by an assumed volume for each oxide, which the added thickness mostly repeats.", "note": "This is one small glass. Its step scatters from glass to glass by 0.6 to 1.2 V, depending on the layer, so only the mean of many is a prediction. A state's shares are of its weight inside VASP's PAW spheres, and another division would give other shares.", "caution": "Some of these results are doubtful; see the notes after them.", "zero_of_the_shifts": "The blank only adds HfO₂ to HfO₂, which should shift nothing, yet its vacuum step lies 0.26 ± 0.05 V from that of the stack with no layer, for an unknown cause. So the zero of these shifts is unsure by about that much, and those from the blank were mostly more negative than the measured ones.", "threshold_shift_of_all_cells_V": {"mean": -0.564, "standard_error": 0.083, "cells": 127, "mean_from_the_stack_with_no_layer": -0.296}, "r2SCAN": {"vacuum_step_hafnia_less_silica_eV": -1.966, "slab_gap_eV": 3.944, "highest_filled_state_shares": {"O": 0.89, "Si": 0.0, "Hf": 0.1, "Sm": 0.0, "Gd": 0.01}, "lowest_empty_state_shares": {"O": 0.14, "Si": 0.0, "Hf": 0.86, "Sm": 0.0, "Gd": 0.0}, "threshold_shift_V": 1.218, "largest_force_left_eV_per_angstrom": 0.149, "dopants": {"Gd": {"effective_coordination_number": 5.02, "oxygen_bond_angstrom": 2.276, "share_of_its_oxygens_on_Si": 0.57, "share_of_its_oxygens_on_Hf": 0.43}, "Sm": {"effective_coordination_number": 5.23, "oxygen_bond_angstrom": 2.329, "share_of_its_oxygens_on_Si": 0.71, "share_of_its_oxygens_on_Hf": 0.24}}, "Si_O_Si_bridges": 39, "oxygens_on_one_Si": 18, "O_O_bonds": 0}, "structure_from_the_learned_potentials": {"cell_angstrom": [10.5, 10.5, 29.0], "elements": "O Si Si O Si Si O O O O O O O O Si Si O Si O O Si O Si O O O O O O O O O Si Si Si Si O Si O O O O O O O O O Si Si Si O O Si O Si Si Si O O Si O Si O O O O O O O O Si O O O O Hf O Hf Hf O O Hf O O Hf O O O O O O O O O Hf O O O O Hf Hf O Hf Hf Hf O O Hf O Hf O O Hf Hf Hf O Hf O Hf Hf O Hf O O O O O O O O O O O O Hf O O Hf O O Hf Hf O O Sm O Gd Gd Sm Gd O Sm O O O O Sm O O Gd O O O O", "tags": "00111101010010011110101010000111100000111001111110000100010111100000100121211221211121122222111212121221122221222221121211111112212111122221121211111111111111111111", "positions_angstrom": [[3.792, 8.636, 7.515], [7.759, 6.128, 5.782], [9.751, 1.165, 9.328], [5.632, 9.094, 12.023], [10.414, 8.819, 8.747], [1.57, 10.235, 10.689], [2.529, 9.743, 5.586], [3.923, 5.119, 9.662], [0.84, 8.974, 7.389], [9.635, 7.423, 8.706], [9.82, 1.981, 7.918], [0.315, 0.647, 5.898], [0.903, 8.898, 10.035], [5.934, 2.507, 5.492], [5.158, 8.145, 8.256], [7.005, 9.668, 11.248], [6.382, 2.549, 12.822], [3.164, 1.217, 8.9], [0.37, 2.581, 13.393], [5.305, 6.587, 7.874], [2.74, 7.527, 15.842], [7.894, 6.068, 7.393], [3.136, 3.966, 10.5], [7.062, 10.428, 5.446], [5.972, 2.401, 10.114], [6.581, 5.103, 5.334], [7.075, 1.338, 7.644], [5.059, 8.904, 5.209], [7.426, 7.683, 5.373], [4.974, 8.122, 9.834], [3.631, 7.602, 12.203], [6.539, 10.443, 9.867], [5.296, 2.395, 11.582], [0.003, 4.905, 5.921], [1.467, 10.311, 6.671], [2.9, 5.617, 5.715], [6.392, 8.9, 7.514], [5.436, 4.038, 5.799], [7.669, 3.775, 16.486], [5.878, 6.363, 11.73], [8.941, 2.082, 10.348], [0.161, 3.307, 5.768], [8.515, 2.015, 5.595], [4.326, 1.256, 12.119], [1.757, 10.123, 12.246], [0.683, 1.044, 10.182], [2.888, 2.675, 9.577], [6.962, 1.103, 13.57], [6.103, 1.233, 8.954], [7.073, 1.446, 6.025], [10.377, 5.223, 7.52], [4.625, 1.343, 8.223], [3.629, 8.592, 5.879], [8.918, 5.199, 9.826], [6.535, 8.962, 5.875], [9.963, 1.967, 6.298], [4.356, 5.309, 8.139], [0.72, 2.846, 15.876], [9.2, 5.596, 5.2], [1.595, 2.514, 14.458], [1.834, 4.455, 11.269], [5.016, 7.685, 11.394], [9.411, 10.113, 8.897], [1.372, 5.433, 5.247], [4.016, 4.548, 5.128], [2.956, 5.472, 7.341], [5.168, 4.098, 7.415], [2.117, 0.875, 7.745], [8.13, 1.64, 14.5], [3.246, 7.139, 5.307], [9.157, 5.873, 8.373], [7.932, 8.378, 11.087], [4.281, 7.598, 23.872], [4.325, 3.742, 11.672], [0.783, 10.412, 23.827], [6.287, 0.513, 19.649], [4.192, 9.242, 20.286], [0.783, 3.792, 22.337], [4.283, 9.044, 22.35], [1.07, 6.605, 19.646], [6.035, 5.207, 21.855], [2.528, 5.264, 19.81], [9.773, 4.196, 18.052], [5.575, 9.689, 18.0], [4.282, 3.792, 22.339], [7.214, 6.937, 16.247], [3.04, 0.02, 9.983], [6.035, 10.457, 21.865], [0.782, 5.158, 23.812], [7.78, 10.412, 23.826], [7.785, 5.159, 23.812], [2.533, 5.206, 21.856], [7.811, 4.473, 19.892], [9.723, 9.486, 17.993], [2.681, 0.034, 19.791], [7.78, 2.354, 23.868], [9.315, 7.04, 18.644], [7.78, 7.599, 23.871], [5.64, 0.549, 14.362], [6.032, 6.454, 23.442], [6.304, 5.247, 16.262], [4.28, 2.352, 23.87], [0.783, 9.046, 22.352], [0.91, 2.981, 17.893], [8.111, 2.679, 18.387], [2.533, 2.678, 22.055], [9.533, 7.931, 22.06], [7.782, 9.045, 22.351], [9.531, 10.458, 21.87], [5.877, 5.379, 19.739], [6.032, 7.931, 22.059], [2.532, 10.458, 21.868], [9.532, 6.453, 23.442], [9.531, 1.211, 23.451], [2.532, 6.454, 23.442], [0.766, 9.582, 20.122], [9.713, 5.393, 19.653], [0.782, 2.354, 23.867], [9.328, 0.137, 19.687], [6.032, 1.207, 23.449], [2.57, 4.149, 18.118], [0.62, 8.172, 18.379], [4.474, 2.127, 16.583], [2.696, 3.648, 14.111], [0.824, 4.025, 20.18], [6.17, 2.468, 18.796], [2.572, 1.201, 14.733], [9.531, 2.679, 22.056], [4.286, 10.41, 23.824], [7.951, 1.614, 20.314], [4.283, 5.158, 23.812], [4.258, 4.012, 20.239], [5.314, 4.702, 17.925], [4.306, 1.255, 19.776], [4.522, 8.066, 18.609], [9.533, 5.206, 21.854], [6.03, 2.679, 22.056], [7.781, 3.793, 22.338], [2.533, 7.932, 22.06], [7.801, 0.65, 18.099], [4.233, 2.833, 18.416], [2.532, 1.209, 23.45], [7.718, 9.402, 20.117], [0.782, 7.598, 23.871], [10.248, 3.474, 11.39], [5.279, 4.76, 14.633], [7.722, 8.46, 17.761], [3.631, 5.536, 13.192], [3.506, 0.159, 16.552], [9.141, 3.425, 14.668], [2.608, 6.449, 14.698], [8.026, 6.258, 11.525], [1.312, 7.633, 16.637], [4.08, 6.529, 19.883], [8.996, 4.668, 12.794], [6.346, 7.123, 18.928], [4.596, 2.602, 14.482], [2.664, 9.244, 18.227], [3.219, 8.987, 15.205], [3.657, 9.883, 13.116], [3.924, 7.155, 16.935], [10.081, 1.769, 18.737], [2.345, 1.458, 18.218], [7.549, 0.213, 12.357]]}, "structure_after_r2SCAN": {"cell_angstrom": [10.5, 10.5, 29.0], "elements": "O Si Si O Si Si O O O O O O O O Si Si O Si O O Si O Si O O O O O O O O O Si Si Si Si O Si O O O O O O O O O Si Si Si O O Si O Si Si Si O O Si O Si O O O O O O O O Si O O O O Hf O Hf Hf O O Hf O O Hf O O O O O O O O O Hf O O O O Hf Hf O Hf Hf Hf O O Hf O Hf O O Hf Hf Hf O Hf O Hf Hf O Hf O O O O O O O O O O O O Hf O O Hf O O Hf Hf O O Sm O Gd Gd Sm Gd O Sm O O O O Sm O O Gd O O O O", "tags": "00111101010010011110101010000111100000111001111110000100010111100000100121211221211121122222111212121221122221222221121211111112212111122221121211111111111111111111", "positions_angstrom": [[3.792, 8.636, 7.515], [7.759, 6.128, 5.782], [9.652, 1.149, 9.295], [5.595, 9.274, 12.052], [10.39, 8.824, 8.73], [1.458, 10.31, 10.683], [2.529, 9.743, 5.586], [3.953, 5.146, 9.667], [0.84, 8.974, 7.389], [9.627, 7.415, 8.739], [9.82, 1.981, 7.918], [0.315, 0.647, 5.898], [0.856, 8.946, 10.031], [5.934, 2.507, 5.492], [5.158, 8.145, 8.256], [6.993, 9.847, 11.339], [6.462, 2.739, 12.735], [3.156, 1.242, 8.911], [0.351, 2.786, 13.388], [5.305, 6.587, 7.874], [2.788, 8.021, 15.796], [7.894, 6.068, 7.393], [3.135, 4.017, 10.506], [7.062, 10.428, 5.446], [5.998, 2.608, 9.998], [6.581, 5.103, 5.334], [7.075, 1.338, 7.644], [5.059, 8.904, 5.209], [7.426, 7.683, 5.373], [5.036, 8.266, 9.818], [3.464, 7.955, 12.045], [6.545, 10.612, 9.953], [5.383, 2.558, 11.486], [0.003, 4.905, 5.921], [1.467, 10.311, 6.671], [2.9, 5.617, 5.715], [6.392, 8.9, 7.514], [5.436, 4.038, 5.799], [7.694, 4.364, 16.397], [5.658, 6.556, 11.787], [8.791, 2.037, 10.295], [0.161, 3.307, 5.768], [8.515, 2.015, 5.595], [4.48, 1.354, 11.948], [1.555, 10.276, 12.25], [0.588, 1.1, 10.133], [2.893, 2.709, 9.593], [6.957, 1.347, 13.632], [6.112, 1.329, 8.952], [7.073, 1.446, 6.025], [10.377, 5.223, 7.52], [4.625, 1.343, 8.223], [3.629, 8.592, 5.879], [8.88, 5.181, 9.807], [6.535, 8.962, 5.875], [9.963, 1.967, 6.298], [4.356, 5.309, 8.139], [0.76, 3.302, 15.838], [9.2, 5.596, 5.2], [1.595, 2.877, 14.426], [1.822, 4.565, 11.209], [4.923, 7.934, 11.382], [9.362, 10.098, 8.843], [1.372, 5.433, 5.247], [4.016, 4.548, 5.128], [2.956, 5.472, 7.341], [5.168, 4.098, 7.415], [2.117, 0.875, 7.745], [8.098, 1.91, 14.58], [3.246, 7.139, 5.307], [9.157, 5.873, 8.373], [7.92, 8.56, 11.161], [4.359, 8.354, 23.71], [4.322, 3.831, 11.697], [0.862, 11.168, 23.665], [6.387, 1.227, 19.531], [4.282, 9.948, 20.151], [0.861, 4.548, 22.175], [4.362, 9.8, 22.188], [1.156, 7.297, 19.484], [6.114, 5.963, 21.693], [2.613, 5.967, 19.652], [9.841, 4.894, 17.919], [5.702, 10.292, 17.865], [4.361, 4.547, 22.177], [7.191, 7.541, 16.081], [2.966, 0.082, 10.042], [6.113, 11.213, 21.703], [0.86, 5.914, 23.65], [7.859, 11.167, 23.664], [7.863, 5.914, 23.65], [2.612, 5.962, 21.694], [7.909, 5.167, 19.786], [9.809, 10.185, 17.847], [2.749, 0.73, 19.623], [7.859, 3.11, 23.706], [9.406, 7.742, 18.512], [7.859, 8.354, 23.708], [5.603, 0.903, 14.46], [6.11, 7.21, 23.28], [6.336, 5.827, 16.102], [4.359, 3.108, 23.708], [0.861, 9.801, 22.19], [0.983, 3.656, 17.809], [8.174, 3.38, 18.308], [2.612, 3.433, 21.893], [9.611, 8.687, 21.898], [7.861, 9.801, 22.189], [9.61, 11.214, 21.708], [5.966, 6.018, 19.586], [6.11, 8.687, 21.897], [2.61, 11.214, 21.706], [9.61, 7.208, 23.28], [9.609, 1.966, 23.289], [2.611, 7.209, 23.28], [0.84, 10.282, 19.981], [9.805, 6.099, 19.498], [0.861, 3.11, 23.704], [9.402, 0.828, 19.534], [6.11, 1.962, 23.287], [2.635, 4.849, 17.977], [0.702, 8.874, 18.25], [4.558, 2.788, 16.488], [2.596, 4.089, 14.03], [0.914, 4.743, 20.032], [6.236, 3.204, 18.722], [2.648, 1.636, 14.638], [9.61, 3.435, 21.894], [4.365, 11.166, 23.662], [8.016, 2.298, 20.204], [4.362, 5.913, 23.65], [4.317, 4.695, 20.091], [5.362, 5.382, 17.779], [4.411, 1.885, 19.565], [4.615, 8.703, 18.571], [9.612, 5.962, 21.692], [6.109, 3.434, 21.894], [7.86, 4.549, 22.175], [2.612, 8.688, 21.898], [7.867, 1.366, 17.986], [4.281, 3.505, 18.286], [2.611, 1.964, 23.288], [7.799, 10.108, 19.992], [0.861, 8.354, 23.709], [10.18, 3.532, 11.287], [5.306, 5.287, 14.506], [7.798, 9.1, 17.576], [3.506, 5.924, 13.071], [4.008, 0.588, 16.362], [9.142, 3.737, 14.656], [2.69, 6.863, 14.723], [7.891, 6.376, 11.487], [1.354, 8.182, 16.56], [4.186, 7.189, 19.81], [8.956, 4.83, 12.752], [6.438, 7.77, 18.834], [4.618, 3.12, 14.315], [2.764, 9.903, 18.108], [3.248, 9.423, 15.073], [3.536, 10.179, 12.991], [3.971, 7.785, 16.927], [10.126, 2.487, 18.659], [2.381, 2.214, 18.231], [7.518, 0.343, 12.506]]}, "notes_on_the_results": {"known_limit": "Where our DFT code holds a lanthanide's 4f shell in the core, it uses pslibrary's PAW files with an added f projector. That projector was set by agreement with VASP, so a repeat in VASP isn't wholly independent. "}, "run_times": ["melt and quench of 2 cells with the learned potential PET-MAD, 64 runs (164 atoms): 3,923 to 6,856 s each on 4 vCPUs (AMD EPYC).", "r²SCAN relaxation in VASP, 127 runs (164 atoms): 1,276 to 7,498 s each on 16 vCPUs (AMD EPYC, Intel Xeon).", "HSE06 single point in VASP, 4 runs (164 atoms): 1,474 to 2,266 s each on 16 vCPUs (AMD EPYC)."]}